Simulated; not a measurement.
{"formula": "C9H7NO4Zn", "space_group": "C2/c", "property": "point defect", "of": {"defect": "Zn vacancy"}, "method": {"name": "r²SCAN+rVV10 supercell at one k-point, searched from several starting structures in PBEsol, corrected for its size, and set against HSE06's band edges", "program": "VASP 6.6.1, with our DFT code for the band edges and the permittivity, and pydefect 0.10.1 for the correction"}, "notes": ["Charges from +2 to −2 were calculated, in a supercell of 88 atoms whose images lie 8.5 Å apart. There, at one mean-value k-point, away from Γ, VASP relaxed 17 defect structures with PBEsol, and then, with r²SCAN+rVV10, the best at each charge that the defect held. A relaxation stops, often at its first step in the second functional, once it is predicted to gain under 4 meV more in the first or 8 meV in the second, and that gain is counted. One that runs out of steps may have up to 50 meV left. The size correction (after Kumagai and Oba) uses a static permittivity of 4.2 to 5.0 by axis.", "Each charge's spin was chosen at a k-point that splits degenerate levels, and in PBEsol unless another came close there, so a higher one may be the true one. Only the nearest neighbours are listed, so longer bonds may be left out.", "The remaining notes are on the crystal's structure and ground state.", "The gap in r²SCAN+rVV10 is typically 20 to 30% too narrow, by our tests."], "caution": "Some of these results are doubtful; see the notes after them.", "values": {"stable_charges": null, "transition_levels": null, "formation_energy_with_fermi_level_at_valence_band_top_eV": null, "formation_energy_with_fermi_level_in_mid_gap_eV": null}, "structure": {"cell": {"a": 8.498, "b": 13.953, "c": 7.169, "beta": 112.53}, "sites": [["N", "4e", 0, 0.2316, 0.25], ["H", "4e", 0, 0.5061, 0.25], ["H", "8f", 0.1311, 0.2361, 0.8008], ["H", "8f", 0.1512, 0.3185, 0.6243], ["H", "8f", 0.2265, 0.165, 0.118], ["Zn", "4e", 0, 0.0846, 0.25], ["C", "4e", 0, 0.4284, 0.25], ["C", "8f", 0.1385, 0.2787, 0.2503], ["C", "8f", 0.1448, 0.3789, 0.2606], ["C", "8f", 0.1943, 0.0663, 0.7025], ["C", "8f", 0.2208, 0.2805, 0.7653], ["O", "8f", 0.0584, 0.097, 0.5719], ["O", "8f", 0.2093, 0.01, 0.304]], "relaxed_in": "r²SCAN+rVV10", "starting_structure": "a measured one from the Crystallography Open Database"}, "ground_state": {"method": "r²SCAN+rVV10", "program": "our DFT code", "energy_above_hull_meV_per_atom": 161, "magnetic_order": "none"}, "notes_on_the_results": {"notes": ["The band edges are HSE06's, by our DFT code, 4.7 eV apart. Aligned by the mean electrostatic potential, HSE06's valence-band top lies 0.64 eV below r²SCAN+rVV10's, and its conduction-band bottom 0.42 eV above r²SCAN+rVV10's, whose gap is 3.63 eV with the supercell's settings. Unless it is said below, a deep level stays put while those edges move, so its depth changes by that edge's shift.", "The defect's levels aren't settled, since at a charge of +1 the whole cell rearranged. Started from the same rearrangement, the perfect supercell gains nothing that matters in PBEsol, so the rearrangement is the defect's own, and reaches too far for this cell.", "The study goes on without counting those runs of the defect, so none of the numbers below is settled. As the Fermi level rises through the gap, the defect's charge goes from +1 to 0, then −1, then −2. (+1/0) lies 0.42 eV above the valence-band top and 4.28 eV below the conduction-band bottom. (0/−1) lies 1.44 eV above the valence-band top and 3.25 eV below the conduction-band bottom. (−1/−2) lies 2.26 eV above the valence-band top and 2.43 eV below the conduction-band bottom. But one of the defect's orbitals is on the border between those that move with their band edge and those that don't, which leaves its donor level (between 4.28 and 4.69 eV below the conduction-band bottom) unsettled.", "At a charge of 0, with two unpaired electrons and 57% of the atoms' spin on two O and one N, its 4 nearest O (at first 1.97 to 2.17 Å away) move about 0.25 Å outwards, and its nearest N (at first 2.05 Å away) moves about 0.05 Å outwards. At a charge of −1, with one unpaired electron and 53% of the atoms' spin on two O, its 4 nearest O (at first 1.97 to 2.17 Å away) move by 0.2 to 0.4 Å outwards, and its nearest N (at first 2.05 Å away) moves by under 0.05 Å on average. At a charge of +1, with three unpaired electrons and 68% of the atoms' spin on five O and one N, one O atom nearby moves 1.0 Å, and then has 1 C at 1.27 Å. At a charge of −2, its 4 nearest O (at first 1.97 to 2.17 Å away) move by 0.2 to 0.5 Å outwards, and its nearest N (at first 2.05 Å away) moves about 0.05 Å inwards.", "Formation energy, not settled: 4.70 eV with the Fermi level in mid-gap (5.27 eV at the valence-band top and 0.01 eV at the conduction-band bottom), with a chemical potential, counted from the element at 0 K, of −0.88 eV for Zn, in equilibrium with elemental C, solid H₂O from the Materials Project, solid ZnO from the Materials Project, solid (NH₄)₂CO₃·H₂O from OQMD and solid Zn₇(CO₃)₂(OH)₁₀ from the Materials Project. By these energies the crystal can't form from H₂, N₂ and O₂ at 1000 K and 1 bar (−0.71 eV for H, −1.03 eV for N and −1.10 eV for O), so, of the growths that its competing phases allow, the one that needs the least of those gases is taken, whether or not it is the best. Under the conditions that favour it least, it costs 0.10 eV more. These energies put the crystal 161 meV per atom above its competing phases of other formulas, so it is taken as level with them, which narrows the chemical potentials' range or fixes them.", "At a charge of −1 the defect can capture an electron from the conduction-band bottom, which frees 2.43 eV. Its luminescence isn't settled, since its levels aren't, so these numbers are only for information. The atoms then move, by 3.4 amu^½ Å in mass-weighted distance, and give 0.46 eV to phonons, so the emission peaks at 1.97 eV. Of that relaxation, 0.17 eV is the correction for the cell's size, mostly for the ions' polarisation beyond it. The motion and its forces are only those within the cell. By the forces that set off that motion, the phonons' mean energy is 84 meV, and so the Huang–Rhys factor is 5.4. That makes the band 0.46 eV wide at half its height in the cold, and 0.48 eV at 300 K. The two states' parabolas cross 2.1 eV up, which is the classical barrier to capture without light. Any error in HSE06's gap passes into these energies.", "At a charge of +1 and 0 at least one starting structure didn't settle, or rearranged the whole cell, and is left out. (+1/0) lies inside r²SCAN+rVV10's own valence band, and is in the gap only if it really stays put while that edge moves to HSE06's.", "These further numbers aren't settled. Another state at a charge of +1 isn't counted, since the whole cell rearranged. If it is counted, then by r²SCAN+rVV10's own states, at +2, +1, 0, −1 and −2, the uncounted state at a charge of +1 misses being stable by 0.48 eV. A carrier in a wide orbital is counted from its band edge there, and moves with it from r²SCAN to HSE06. The energy of so spread a hole depends on the cell. At its one k-point, the perfect crystal's highest filled level lies 0.06 eV below the valence-band top."], "on_the_method": {"known_error": "This sort of defect wasn't checked systematically, but donors' levels deeper than 0.1 eV were 0.4 eV from measured ones on average, and anion vacancies' 0.6 eV; formation energies were 0.5 eV off for Schottky and Frenkel pairs, nearly all in halides, and a like calculation of neutral oxygen vacancies was 0.8 eV off."}}, "run_times": {"this_property": ["Our DFT code, r²SCAN single point (44 atoms, 24 k-points): 13 s on 4 vCPUs (AMD EPYC).", "Our DFT code, r²SCAN single point (44 atoms, 120 k-points): 17 s on 16 vCPUs (AMD EPYC).", "Our DFT code, r²SCAN single point with band energies, 2 runs (44 atoms, 24 k-points): 9 s (bands at 38 k-points) and 17 s (bands at 81 k-points) on 16 vCPUs (AMD EPYC).", "Our DFT code, HSE06 single point with band energies (44 atoms, 20 k-points, bands at 2 k-points): 2.2 min on 16 vCPUs (AMD EPYC).", "Our DFT code, r²SCAN single point with band energies (44 atoms, 60 k-points, bands at 4 k-points): 12 s on 16 vCPUs (AMD EPYC).", "Our DFT code, r²SCAN DFPT Γ-point phonons, permittivity and Born charges with their ground state (44 atoms, 24 k-points, further k-points of its own for the field's response): 76 s on 16 vCPUs (AMD EPYC).", "pydefect, finite-size charge corrections, 21 runs: 2 to 3 s each on 4 vCPUs (AMD EPYC), summing to 43 s.", "Its runs, timed or not, include those on the perfect crystal, and any on an element, but not those behind its hull of competing phases."]}}